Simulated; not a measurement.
{"formula": "Sn(PF6)F", "space_group": "P1", "property": "point defect", "of": {"defect": "F vacancy", "site": ["F", "1a", 0.5396, 0.9243, 0.868]}, "method": {"name": "HSE06 supercell at one k-point, with the atoms held where r²SCAN+rVV10 left them after a search in PBEsol, and corrected for its size", "program": "VASP 6.6.1, with our DFT code for the band gap and the permittivities, and pydefect 0.10.1 for the correction", "known_error": "Seven anion vacancies' levels were 0.5 eV from measured ones on average."}, "notes": ["Only the nearest neighbours are listed, so longer bonds may be left out.", "The remaining notes are on the crystal's structure and ground state.", "The gap of a halide in r²SCAN+rVV10 is typically 25 to 35% too narrow, by our tests."], "caution": "Some of these results are doubtful; see the notes after them.", "values": {"host_band_gap_eV": 6.24, "stable_charges": [1, -1], "further_charges_may_be_stable": true, "transition_levels": [{"charges": "+1/-1", "above_valence_band_eV": 4.14, "below_conduction_band_eV": 2.1}]}, "structure": {"cell": {"a": 4.697, "b": 6.998, "c": 7.218, "alpha": 105.32, "beta": 103.42, "gamma": 90.5}, "sites": [["Sn", "1a", 0, 0, 0], ["Sn", "1a", 0.3491, 0.6933, 0.597], ["P", "1a", 0.5954, 0.5394, 0.0864], ["P", "1a", 0.887, 0.158, 0.5167], ["F", "1a", 0.0279, 0.9495, 0.4279], ["F", "1a", 0.0847, 0.1621, 0.7375], ["F", "1a", 0.1533, 0.2774, 0.4795], ["F", "1a", 0.3365, 0.4197, 0.1269], ["F", "1a", 0.3923, 0.5331, 0.8649], ["F", "1a", 0.4656, 0.7466, 0.1751], ["F", "1a", 0.5396, 0.9243, 0.868], ["F", "1a", 0.627, 0.0338, 0.5547], ["F", "1a", 0.6955, 0.1438, 0.2962], ["F", "1a", 0.7233, 0.3342, 0.9894], ["F", "1a", 0.7583, 0.3624, 0.6064], ["F", "1a", 0.8007, 0.5497, 0.301], ["F", "1a", 0.8573, 0.6612, 0.0399], ["F", "1a", 0.986, 0.7701, 0.7274]], "relaxed_in": "r²SCAN+rVV10", "starting_structure": "a guess, made by putting other elements into another crystal's structure, and relaxing or resizing it with learned potentials"}, "ground_state": {"method": "r²SCAN+rVV10", "program": "our DFT code", "energy_above_hull_meV_per_atom": 0, "magnetic_order": "none"}, "notes_on_the_results": {"notes": ["Charges from +1 to −3 were calculated, in a supercell of 90 atoms whose images lie 10.4 Å apart. There, at one mean-value k-point, away from Γ, VASP relaxed 16 defect structures with PBEsol, and then, with r²SCAN+rVV10, the best at each charge that the defect held. A relaxation stops, often at its first step in the second functional, once it is predicted to gain under 4 meV more in the first or 8 meV in the second, and that gain is counted. One that runs out of steps may have up to 50 meV left. The size correction (after Kumagai and Oba) uses a static permittivity of 10.9 to 17.9 by axis. Of three sites it is on the one that is lowest at a charge of +1, by 0.63 and 0.63 eV in PBEsol. Its other charges were started only there, and on another site its levels may differ. Of the 14 sites that F has, only three were calculated.", "VASP then ran HSE06 on five of the defect's structures and on the perfect cell, with the atoms held. Those are the states that were stable in r²SCAN or might become so, and the hybrid hasn't tested any other charge. The valence-band top is the perfect cell's highest level, moved by r²SCAN's step from its k-point to the true top, and the gap of 6.2 eV is HSE06's by our DFT code. These values leave out spin–orbit coupling, which narrows the ground state's gap by 0.05 eV.", "The study in r²SCAN has these doubts. A charge more negative than −1 would be unusual for this defect, and isn't counted. Whether a charge more negative than −1 is stable isn't known, since that turns on an energy that this method can't give. The hybrid ran only on its structures, so a level beside a charge of −2 isn't settled here either.", "As the Fermi level rises through the gap, the defect's charge seems to go from +1 to −1, then −2, then −3. (+1/−1) lies 4.14 eV above the valence-band top and 2.10 eV below the conduction-band bottom. It takes more than one electron at once (negative U), and there the charge 0 lies 0.15 eV higher. (−1/−2) isn't settled, and came out 5.48 eV above the valence-band top and 0.76 eV below the conduction-band bottom. (−2/−3) isn't settled, and came out 5.75 eV above the valence-band top and 0.50 eV below the conduction-band bottom.", "Counting from the valence-band top, the study from r²SCAN+rVV10's energies, in the same gap, has (+1/−1) at 4.05 eV; (−1/−2) at 5.41 eV; (−2/−3) at 5.64 eV. Not all of that study's levels are settled.", "At a charge of +1, its 2 nearest Sn (at first 2.15 to 2.18 Å away) move by 0.4 to 0.7 Å outwards. At a charge of −1, its 2 nearest Sn (at first 2.15 to 2.18 Å away) move by 0.2 to 0.4 Å inwards. At a charge of −2, with one unpaired electron and 79% of the atoms' spin on three Sn, its 2 nearest Sn (at first 2.15 to 2.18 Å away) move by 0.2 to 0.5 Å inwards. At a charge of −3, one Sn atom nearby moves 1.1 Å towards the site, and then has 3 F at 2.32 to 2.80 Å, while one other Sn atom moves 0.8 Å towards the site.", "At a charge of −2 or −3 the defect has more electrons than its kind usually holds. The extra electrons may be trapped on the host's atoms beside it, and no run shows whether they would be lower if trapped far away.", "HSE06 often makes so wide a gap too narrow, by a few tenths of an eV or, in the widest, by over 2 eV, so levels may lie further from one edge or both than is given, and one just inside the true gap may be missed."]}, "run_times": {"this_property": ["Our DFT code, r²SCAN single point (18 atoms, 45 k-points): 16 s on 4 vCPUs (AMD EPYC).", "Our DFT code, r²SCAN single point (18 atoms, 200 k-points): 14 s on 16 vCPUs (AMD EPYC).", "Our DFT code, r²SCAN single point with band energies, 3 runs (18 atoms, 45 k-points): from 6 s (bands at 30 k-points) to 20 s (bands at 170 k-points) on 16 vCPUs, summing to 37 s.", "Our DFT code, HSE06 single point with band energies (18 atoms, 36 k-points, bands at 2 k-points): 2.1 min on 16 vCPUs (Intel Xeon).", "Our DFT code, r²SCAN single point with band energies (18 atoms, 96 k-points, bands at 4 k-points): 6 s on 16 vCPUs (AMD EPYC).", "Our DFT code, r²SCAN DFPT Γ-point phonons, permittivity and Born charges with their ground state (18 atoms, 45 k-points, further k-points of its own for the field's response): 96 s on 16 vCPUs (Intel Xeon).", "pydefect, finite-size charge corrections, 21 runs: 1 to 4 s each on 4 vCPUs, summing to 50 s.", "Its runs, timed or not, include those on the perfect crystal, and the semilocal search for the defect's structures."]}}